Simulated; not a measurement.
{"formula": "Eu6TeO12", "space_group": "R-3", "property": "refractive index and optical absorption", "method": {"name": "r²SCAN by independent particles, moved to HSE06's gap, without excitons, local fields, phonons or spin–orbit coupling", "program": "dft", "known_error": "We have no test on magnets, and in our tests on 54 other crystals with direct gaps over 1.2 eV, it missed the refractive index measured below the gap by 3% on average."}, "notes": ["Spin–orbit coupling, which is left out, splits a partly filled f shell, and may change the gap and this spectrum markedly.", "The onsets share the error of HSE06's gap. We have no test on trivalent europium, whose empty 4f level may set the gap, and in our tests on three chalcogenides of divalent europium, whose gaps start from 4f levels, HSE06 was 1 to 1.5 eV narrower than the measured gap.", "The remaining notes are on the crystal's structure and ground state.", "r²SCAN puts Eu's filled 4f levels too high, which narrows the gap of a compound of divalent Eu or closes it, and its volume can be 5% too small. It also binds trivalent Eu too weakly, by about 0.6 eV for each Eu atom beyond its usual error, in our test against measurement.", "Beside the open 4f shell of trivalent Ce, Eu or Yb, the gap in r²SCAN usually opens at the 4f levels, and was 4 to 8 times too narrow in our tests on five oxides.", "r²SCAN can choose the wrong magnetic order, or give one to a crystal that really has none."], "caution": "Some of these results are doubtful; see the notes after them.", "structure": {"cell": {"a": 9.94, "c": 9.584}, "sites": [["Eu", "18f", 0.0459, 0.2556, 0.6495], ["Te", "3a", 0, 0, 0], ["O", "18f", 0.0325, 0.2262, 0.4023], ["O", "18f", 0.0443, 0.1834, 0.8914]], "relaxed_in": "r²SCAN", "starting_structure": "a guess, made by putting other elements into another crystal's structure, and relaxing or resizing it with learned potentials"}, "values": {"refractive_index_at_long_wavelengths": 2.03, "electronic_permittivity": 4.14, "refractive_index_at_589_nm": 2.12, "refractive_index_at_589_nm_by_polarisation": {"across c": 2.15, "along c": 2.05}, "birefringence_at_long_wavelengths": 0.092, "birefringence_at_589_nm": 0.103, "abbe_number": 14, "onset_of_direct_absorption_at_1_per_μm_eV": 3.25, "onset_above_band_gap_eV": 0.04, "onset_of_direct_absorption_at_10_per_μm_eV": 3.35, "direct_absorption_at_589_nm_per_μm": 0, "efficiency_of_an_ideal_solar_cell_0.5_μm_thick_by_direct_absorption_percent": 2.5}, "ground_state": {"method": "r²SCAN", "program": "dft", "energy_above_hull_meV_per_atom": 0, "magnetic_order": "ferromagnetic"}, "notes_on_the_results": {"notes": ["Every transition is moved up by 2.95 eV, which makes the least direct gap 3.21 eV, as in HSE06. That is also its band gap.", "The transition across r²SCAN's least direct gap, at Γ, is forbidden or nearly so: its Kane energy 2|p|²/m is under 0.01 eV. No transition at that point up to 3.0 eV higher has a mean Kane energy of 1 eV.", "Some polarisation reaches 1 per μm at 3.21 eV, and at 3.31 eV all of them do, a spread of 0.10 eV. By axis, it is first reached at 3.31 eV across c and 3.21 eV along c.", "Up to 10 eV, the mean ε₂, smoothed by 0.1 eV, has peaks of 3.4 at 3.9 eV and 1.4 at 6.7 eV.", "The shift exceeds the gap that it corrects, so the strength of the absorption near the edge is uncertain. Where that absorption is strong, the index is uncertain too, even at long wavelengths. In a magnet one shift for all transitions is crude, and those within an ion's own shell, which colour many such crystals, are missing. If p, d or f levels of Te form a band edge, spin–orbit coupling mixes them, which can brighten a weak or forbidden transition, though not one that parity forbids, and can shrink the spread between polarisations. r²SCAN misplaces the f levels of Eu, so the transitions from or to them are unreliable.", "The remaining notes are on the crystal's structure and ground state.", "Its Eu has a moment of about 6 μB, which marks it as trivalent, or nearly so. The real trivalent ion has no moment in its ground state, since its orbital moment, which is left out here, cancels its spin. r²SCAN also puts its one empty majority-spin 4f level at or just above the Fermi level, which closes any real gap or makes it far too narrow."]}, "run_times": {"this_property": ["HSE06 single point with band energies (19 atoms, 54 k-points, bands at 3 k-points, spin-polarised): 95 s on 16 vCPUs (AMD EPYC).", "r²SCAN single point with independent-particle optics (19 atoms, 192 k-points, 244 bands, k·p interpolation between the k-points, spin-polarised): 2.6 min on 16 vCPUs (Intel Xeon).", "r²SCAN single point with independent-particle optics (19 atoms, 192 k-points, 1 k-point for the optics, 95 empty bands, spin-polarised): 2.2 min on 16 vCPUs (Intel Xeon).", "Together these used 1.7 vCPU-hours."]}}